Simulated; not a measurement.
{"formula": "RbFe2F6", "space_group": "Pnma", "property": "a calculation that gave no result", "of": {"calculation": "magnetocrystalline anisotropy", "settings": {"functional": "r2SCAN", "self-consistent": false}}, "method": {"name": "magnetocrystalline anisotropy, for the crystal as relaxed in r²SCAN+U (U = 2.5 eV on Fe)", "program": "dft"}, "notes": ["The remaining notes are on the crystal's structure and ground state.", "In our tests on five chlorides and bromides, the gap in r²SCAN with a U was up to 1.5 eV too narrow. We have tested no fluoride, whose gap may be several eV too narrow.", "r²SCAN+U can choose the wrong magnetic order, or give one to a crystal that really has none."], "structure": {"cell": {"a": 6.973, "b": 7.469, "c": 10.166}, "sites": [["Rb", "4c", 0.0061, 0.25, 0.3786], ["Fe", "4a", 0, 0, 0], ["Fe", "4c", 0.2005, 0.25, 0.7299], ["F", "4c", 0.0682, 0.25, 0.0343], ["F", "4c", 0.4309, 0.25, 0.8404], ["F", "8d", 0.1212, 0.0094, 0.8302], ["F", "8d", 0.2429, 0.5644, 0.0776]], "relaxed_in": "r²SCAN+U (U = 2.5 eV on Fe)", "starting_structure": "a measured one from the Crystallography Open Database"}, "ground_state": {"method": "r²SCAN+U", "program": "dft", "energy_above_hull_meV_per_atom": 0, "magnetic_order": "antiferromagnetic"}, "notes_on_the_results": {"notes": ["The anisotropy is not settled, since the spins' response to spin–orbit coupling comes out unstable. An unstable response may be the method's fault, or the calculated collinear order may be no minimum."]}, "run_times": {"this_calculation": ["r²SCAN single point with force-theorem magnetic anisotropy, stopped by an error, 3 runs (36 atoms, 36 k-points, spin-polarised): 6.4 to 13 min each on 16 vCPUs (AMD EPYC), summing to 26 min."]}}